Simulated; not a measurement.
{"formula": "C14H26N4O10", "space_group": "P-1", "property": "spin–orbit splittings at the band edges", "method": {"name": "r²SCAN with spin–orbit coupling", "program": "dft", "known_error": "In our tests on 11 semiconductors with no atom heavier than tellurium, r²SCAN's split-off energies were typically 5% under the measured ones (in Carrier and Wei, arXiv:cond-mat/0403409), while its gaps are usually too narrow, and its spin splittings have had only one test against measurement (Sakano et al., arXiv:1205.3005)."}, "notes": ["The bands, and so the gap, were made self-consistent with spin–orbit coupling, with no atom moved.", "The crystal has an inversion, which with time reversal keeps every level twofold, so no band's spins are split.", "Coordinates of k are in the reciprocal axes of the conventional cell.", "The remaining notes are on the crystal's structure and ground state.", "In a crystal of molecules, the gap in r²SCAN+rVV10 was typically 35 to 45% narrower than by G₀W₀ in our tests."], "structure": {"cell": {"a": 6.405, "b": 8.132, "c": 9.772, "alpha": 112.59, "beta": 105.62, "gamma": 96.16}, "sites": [["C", "2i", 0.0664, 0.3767, 0.2944], ["C", "2i", 0.083, 0.0654, 0.664], ["C", "2i", 0.1038, 0.8872, 0.4083], ["C", "2i", 0.1173, 0.5981, 0.8252], ["C", "2i", 0.1642, 0.1472, 0.8411], ["C", "2i", 0.1883, 0.9502, 0.5713], ["C", "2i", 0.3824, 0.8872, 0.6449], ["H", "2i", -0.0006, 0.28, 0.3332], ["H", "2i", 0.0501, 0.5179, 0.8777], ["H", "2i", 0.1465, 0.5088, 0.3962], ["H", "2i", 0.1868, 0.7999, 0.3368], ["H", "2i", 0.1764, 0.2008, 0.1199], ["H", "2i", 0.1738, 0.8442, 0.0257], ["H", "2i", 0.2261, 0.5254, 0.7681], ["H", "2i", 0.3106, 0.8589, 0.9042], ["H", "2i", 0.3354, 0.4155, 0.2233], ["H", "2i", 0.3449, 0.2648, 0.307], ["H", "2i", 0.4025, 0.7591, 0.0197], ["H", "2i", 0.4631, 0.3341, 0.8018], ["H", "2i", 0.4837, 0.7162, 0.3592], ["O", "2i", 0.0528, 0.0801, 0.9037], ["O", "2i", 0.3273, 0.2851, 0.9152], ["O", "2i", 0.4319, 0.9258, 0.7893], ["O", "2i", 0.4338, 0.6325, 0.2473], ["O", "2i", 0.4827, 0.7945, 0.5587], ["N", "2i", 0.2418, 0.3086, 0.2317], ["N", "2i", 0.2583, 0.7766, 0.9534]], "relaxed_in": "r²SCAN+rVV10", "starting_structure": "a measured one from the Crystallography Open Database"}, "values": {"r²SCAN_gap_without_the_coupling_eV": 3.42, "r²SCAN_gap_with_the_coupling_eV": 3.42, "valence_top_at": "Γ", "conduction_bottom_at": "zone-boundary point k = (0.5, 0, −0.5)", "valence_spin_splitting_meV": 0, "valence_spin_splitting_coefficient_α_eV_Å": 0, "conduction_spin_splitting_meV": 0, "conduction_spin_splitting_coefficient_α_eV_Å": 0}, "ground_state": {"method": "r²SCAN+rVV10", "program": "dft", "energy_above_hull_meV_per_atom": 107, "magnetic_order": "none"}, "notes_on_the_results": {"notes": ["Without the coupling, neither edge is a threefold level that lies clear of the other bands, so no split-off energy is given."]}, "run_times": {"this_property": ["r²SCAN single point, 2 runs (54 atoms): 8 s (96 k-points) and 10 s (36 k-points) on 16 vCPUs (AMD EPYC).", "r²SCAN single point with band energies, 2 runs (54 atoms, 36 k-points): 8 s (bands at 53 k-points) and 18 s (bands at 117 k-points) on 16 vCPUs (AMD EPYC).", "r²SCAN+SOC single point with band energies (54 atoms, 36 k-points, with a search for the band edges over many further k-points): 20 s on 16 vCPUs (AMD EPYC).", "Together these used 17 vCPU-minutes."]}}